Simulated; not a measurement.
{"formula": "BaAgAs", "space_group": "P6_3/mmc", "property": "self-trapping of a carrier as a small polaron", "of": {"carrier": "hole"}, "method": {"name": "r²SCAN+rVV10 supercell at one k-point, searched from several distortions in PBEsol, with the carrier's self-interaction avoided by taking its energy from an orbital of the distorted, neutral cell and its forces from a run with a twentieth of it", "program": "VASP 6.6.1, with our DFT code for the permittivities", "known_error": "In 34 cases in oxides and halides, of which only three were free holes, it agreed with measurement on whether a carrier traps itself."}, "notes": ["A starting distortion around a single atom was calculated for As and Ag, and for no other element."], "caution": "The crystal's structure or ground state is in some doubt; see the notes after the results.", "structure": {"cell": {"a": 4.607, "c": 8.91}, "sites": [["Ba", "2a", 0, 0, 0], ["Ag", "2c", "1/3", "2/3", 0.25], ["As", "2d", "1/3", "2/3", 0.75]], "relaxed_in": "r²SCAN+rVV10", "starting_structure": "a measured one from the Crystallography Open Database"}, "values": {"trapping_energy_eV": 0.0}, "ground_state": {"method": "r²SCAN+rVV10", "program": "our DFT code", "energy_above_hull_meV_per_atom": 0, "magnetic_order": "none"}, "notes_on_the_results": {"notes": ["The supercell has 48 atoms, and its images lie 12.0 Å apart. In that cell, at one mean-value k-point, away from Γ, VASP relaxed two starting distortions with PBEsol, in which none bound the hole, and then the likeliest of them with r²SCAN+rVV10. In r²SCAN+rVV10, at that k-point, the undistorted cell's highest filled orbital is 48% on As, 44% on Ag and 8% on Ba, counting only what lies within spheres about the atoms.", "No self-trapped hole was found. From the likeliest starting structure it spread too far to count as localised in both functionals, even when the forces that it exerts on the atoms were artificially increased. So the trapping energy is given as 0. A large polaron, wider than the cell, isn't ruled out.", "The remaining notes are on the crystal's structure and ground state.", "In r²SCAN+rVV10, a gap as narrow as this crystal's is often half the real one, or less."]}, "run_times": {"this_property": ["Our DFT code, r²SCAN single point, 2 runs (6 atoms): 6 s (75 k-points) and 8 s (320 k-points) on 4 vCPUs (AMD EPYC).", "Our DFT code, r²SCAN single point with band energies, 2 runs (6 atoms, 196 k-points): 8 s (bands at 3 k-points) and 19 s (bands at 76 k-points) on 4 vCPUs (AMD EPYC).", "Our DFT code, r²SCAN DFPT permittivity and Born charges with their ground state (6 atoms, 75 k-points): 5.0 min on 4 vCPUs (Intel Xeon).", "Our DFT code, r²SCAN DFPT Γ-point phonons with their ground state (6 atoms, 75 k-points): 16 min on 4 vCPUs (Intel Xeon)."]}}